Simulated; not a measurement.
{"formula": "Fe3Pt", "space_group": "Pm-3m", "property": "relaxed structure and ground state", "method": {"name": "B3LYP", "program": "dft", "in_general": "The crystal is relaxed with density functional theory in a plane-wave PAW code, using B3LYP, a hybrid functional that was fitted to molecules, with a fifth of exact exchange, with spin. DFT starts from a learned potential's guess (PET-MAD or PET-OMat) where that lies near the starting structure, and from the starting structure too where the guess goes far. A few collinear magnetic orders are tried wherever a moment survives, and the relaxation keeps the starting symmetry unless such an order lowers it. All this is at 0 K, for perfectly ordered crystals, without zero-point energy, spin–orbit coupling, a Hubbard U or long-range dispersion forces. Here r²SCAN relaxes each crystal first and searches its magnetic orders. B3LYP then relaxes it again on a coarser k-mesh, and its energy is corrected to the usual mesh by the change that r²SCAN shows between the two. In HSE06, where we tested it, that leaves an error of about 2 meV per atom in an insulator, and up to 20 in a metal. Where both functionals give a crystal no moments and a gap of over 0.15 eV, and r²SCAN shows that the coarser mesh displaces its structure, that is corrected in the same way.", "caveats": ["In a magnetic alloy or element, B3LYP has several states of the d orbitals, and one of lower symmetry may lie below this one. In our tests in HSE06 one did in four of eight such metals, by 0.04 to 0.21 eV per atom. Opposed spins can themselves lower the symmetry and reach such a state, so the difference between the two orders may be off by as much."]}, "notes": ["In a magnetic alloy or element, B3LYP has several states of the d orbitals, and one of lower symmetry may lie below this one. In our tests in HSE06 one did in four of eight such metals, by 0.04 to 0.21 eV per atom. Opposed spins can themselves lower the symmetry and reach such a state, so the difference between the two orders may be off by as much.", "B3LYP began from r²SCAN's result, and ran on a coarser k-mesh. Its energy is corrected to the usual mesh by the change that r²SCAN shows between the two, which in a metal leaves it uncertain by 5 to 20 meV per atom."], "structure": {"cell": {"a": 3.816}, "sites": [["Fe", "3c", 0, 0.5, 0.5], ["Pt", "1a", 0, 0, 0]], "relaxed_in": "B3LYP", "starting_structure": "a measured one from the Crystallography Open Database", "before_relaxation": {"space_group": "Pm-3m", "cell": {"a": 3.73}, "sites": [["Fe", "3c", 0, 0.5, 0.5], ["Pt", "1a", 0, 0, 0]]}}, "values": {"volume_Å3_per_atom": 13.89, "density_g_per_cm3": 10.83, "formation_energy_eV_per_atom": -0.236, "band_gap_eV": 0.0, "magnetic_order": "ferromagnetic", "net_spin_moment_μB_per_formula_unit": 9.58, "largest_atomic_spin_moment_μB": 3.25}, "measured": ["Measured at an unlisted temperature: a = 3.730 Å (Buschow et al., Journal of Magnetism and Magnetic Materials 38, 1, 1983; COD 1523353). The relaxed volume is 7.1% larger."], "notes_on_the_results": {"notes": ["Relaxed Fe₃Pt: space group Pm-3m, 4 atoms in the primitive cell, 13.89 Å³ per atom, 10.83 g/cm³", "Neighbours: Fe has 8 Fe at 2.70 Å and 4 Pt at 2.70 Å [cuboctahedron]. Pt has 12 Fe at 2.70 Å [cuboctahedron]. The shortest Pt–Pt distance is 3.82 Å.", "Formation energy: −0.236 eV per atom, from ferromagnetic bcc Fe (space group Im-3m) and fcc Pt (space group Fm-3m, ferromagnetic in the lowest state that our search found in B3LYP, unlike the real metal).", "Magnetism: ferromagnetic, with a net moment of 9.58 μB per formula unit (μ₀M = 2.010 T). The moments within atomic spheres, whose radii are about 0.4 of each atom's shortest bond and so grow with it, are Fe 3.25, Pt 0.29 μB. r²SCAN searched the magnetic orders from nine collinear starts, and its best with opposed spins was then relaxed in B3LYP too. In B3LYP that lies 79 meV per Fe above parallel spins, give or take 27 on these k-meshes. In r²SCAN itself, the best order with opposed spins lies 118 meV per Fe above parallel spins.", "r²SCAN had relaxed the crystal to 13.14 Å³ per atom.", "Band gap (B3LYP): none, so it is a metal."]}, "run_times": {"this_calculation": ["r²SCAN single point, 16 runs: from 3 s (4 atoms, 1,024 k-points, spin-polarised, light settings) to 39 s (8 atoms, 768 k-points, spin-polarised) on 4 vCPUs, summing to 3.0 min.", "r²SCAN relaxation, 4 runs (spin-polarised): from 8 s (4 atoms, 686 k-points, 6 steps) to 26 s (8 atoms, 350 k-points, 8 steps) on 4 vCPUs, summing to 72 s.", "r²SCAN single point (4 atoms, 686 k-points, spin-polarised, light settings): 4 s on 4 vCPUs (AMD EPYC 9R45).", "B3LYP single point, 4 runs (spin-polarised): from 1.9 min (4 atoms, 432 k-points) to 7.0 min (8 atoms, 216 k-points) on 16 vCPUs, summing to 18 min.", "B3LYP relaxation, 3 runs (spin-polarised): from 3.7 min (4 atoms, 432 k-points, 4 steps) to 42 min (8 atoms, 216 k-points, 10 steps) on 16 vCPUs, summing to 54 min.", "Together these used 19 vCPU-hours."]}}